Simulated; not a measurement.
{"material": "amorphous SiO₂/largely crystalline HfO₂ with an oxide layer of 50% Dy and 50% Ra", "family": "dipole layers between amorphous silica and largely crystalline hafnia", "design": {"dopant": "Dy", "codopant": "Ra", "share": 50}, "added_cations_1e14_per_cm2": {"Dy": 3.63, "Ra": 3.63}, "method": "Learned potentials made this structure. NEP89 quenched the two films, and PET-MAD relaxed them, and then, with every mass set to 25 u, melted the middle of the stack at 5000 K, held it at 3200 K for 4.5 ps, cooled it to 1400 K in 9 ps and then to 100 K, and relaxed it. r²SCAN in our DFT code at 500 eV (PAW, Γ point, dipole correction) then relaxed it for up to 12 steps, towards 0.12 eV/Å. Atoms tagged 0 stayed where the potentials put them, and those tagged 2 moved as one body. The undoped stacks' and crystalline oxides' values were calculated beforehand in our DFT code, with the same PAW files. A threshold shift is the vacuum step of a blank, which is the same stack with a layer of HfO₂, less this stack's. The learned potential is poor for open 4f shells, so it melted Y in place of Dy, and only the DFT relaxation tells the two apart. There Dy is trivalent, with its 4f electrons held in the core, so their levels are left out of the gap.", "check_against_measurements": "This method missed its check: for six elements, differences between mean shifts were 0.32 V off, where 0.25 was allowed and predicting no change gives 0.44. That supports a large change's direction, and not its size. The other quantities are unchecked. Measured with Dy alone, in other stacks: about −0.25 V from a 1 nm cap, of which an unknown share reached the interface (Van Elshocht et al., Journal of Vacuum Science and Technology B 27, 209, 2009). No measured shift was compared for Ra.", "limits": "There is no silicon channel, gate metal or fixed charge, and the layer was put at the interface by hand. The potentials have no explicit long-range electrostatics. PET-MAD's energies favour large dipoles more than r²SCAN's do, so it probably exaggerates differences between layers. The slab's free faces can set its gap. The melt's height is fixed by an assumed volume for each oxide, which the added thickness mostly repeats.", "note": "This is one small glass. Its step scatters from glass to glass by 0.6 to 1.2 V, depending on the layer, so only the mean of many is a prediction. A state's shares are as our DFT code divides it among the atoms, and another division would give other shares.", "caution": "Some of these results are doubtful; see the notes after them.", "zero_of_the_shifts": "The blank only adds HfO₂ to HfO₂, which should shift nothing, yet its vacuum step lies 0.26 ± 0.05 V from that of the stack with no layer, for an unknown cause. So the zero of these shifts is unsure by about that much, and those from the blank were mostly more negative than the measured ones.", "threshold_shift_of_all_cells_V": {"mean": -0.805, "standard_error": 0.084, "cells": 126, "mean_from_the_stack_with_no_layer": -0.534}, "r2SCAN": {"vacuum_step_hafnia_less_silica_eV": 0.358, "slab_gap_eV": 3.855, "highest_filled_state_shares": {"O": 0.92, "Si": 0.0, "Hf": 0.03, "Ra": 0.04, "Dy": 0.01}, "lowest_empty_state_shares": {"O": 0.68, "Si": 0.26, "Hf": 0.02, "Ra": 0.0, "Dy": 0.03}, "threshold_shift_V": -1.985, "largest_force_left_eV_per_angstrom": 0.1, "dopants": {"Dy": {"effective_coordination_number": 4.91, "oxygen_bond_angstrom": 2.232, "share_of_its_oxygens_on_Si": 0.42, "share_of_its_oxygens_on_Hf": 0.63}, "Ra": {"effective_coordination_number": 6.52, "oxygen_bond_angstrom": 2.801, "share_of_its_oxygens_on_Si": 0.12, "share_of_its_oxygens_on_Hf": 0.88}}, "Si_O_Si_bridges": 41, "oxygens_on_one_Si": 14, "O_O_bonds": 0}, "structure_from_the_learned_potentials": {"cell_angstrom": [10.5, 10.5, 30.0], "elements": "O O O Si O Si Si Si O O O O O O Si O Si Si O O O O O O Si O Si O O Si Si Si O Si O O O Si Si O O O O O O O O Si O O O Si O Si O O O O O O Si O Si O Si O Si O Si O Si O O O O O O O Hf O O O O O O Hf Hf Hf O Hf O Hf O O Hf O O O O O O O O O O Hf O O Hf O O O O Hf O Hf Hf O O O O Hf O Hf O O Hf O O O Hf Hf O O Hf Hf Hf Hf O Hf Hf O O Hf O Ra O Ra Ra O O O O Dy Dy Dy O Dy O O Ra O", "tags": "101000111111111001111000110001010101111100111011101011100000001001110000112112112122122211111222121211211222112211112222212112211111212222212221111111111111111111", "positions_angstrom": [[9.295, 0.767, 10.963], [4.009, 0.845, 5.957], [0.84, 3.688, 12.566], [4.506, 9.771, 6.072], [3.148, 3.468, 6.424], [2.521, 4.906, 7.02], [3.233, 4.894, 9.965], [9.288, 2.03, 9.95], [8.934, 9.063, 12.711], [0.774, 7.38, 13.128], [6.178, 7.456, 11.542], [0.507, 7.354, 15.9], [1.705, 5.156, 10.488], [9.259, 6.217, 14.248], [5.627, 0.187, 11.29], [4.399, 2.02, 8.317], [7.486, 9.611, 6.263], [4.045, 1.966, 9.917], [4.45, 10.208, 12.325], [2.997, 0.86, 10.538], [8.098, 3.054, 10.453], [7.993, 0.663, 6.122], [10.472, 0.589, 6.506], [8.596, 8.468, 5.849], [8.571, 9.892, 11.374], [7.231, 5.576, 10.158], [9.773, 7.464, 6.404], [3.448, 8.718, 5.36], [9.188, 4.302, 8.534], [2.894, 0.386, 12.122], [3.411, 1.947, 7.019], [5.362, 4.336, 14.222], [0.634, 7.739, 5.515], [8.468, 4.55, 9.962], [2.069, 1.305, 7.677], [1.749, 9.752, 12.257], [3.041, 7.525, 11.868], [0.337, 6.558, 14.481], [0.535, 4.183, 11.091], [9.609, 5.118, 11.032], [2.666, 6.396, 6.312], [0.243, 10.16, 8.902], [8.79, 8.86, 10.12], [3.421, 3.357, 10.367], [6.067, 0.417, 14.86], [9.349, 5.873, 6.332], [7.086, 10.439, 11.984], [1.583, 8.143, 11.926], [0.721, 8.048, 10.507], [8.902, 1.745, 8.4], [5.406, 1.708, 10.793], [9.834, 4.478, 7.045], [4.537, 5.627, 10.598], [6.086, 1.961, 15.452], [0.189, 2.858, 10.172], [1.863, 9.152, 7.2], [10.144, 7.732, 7.981], [6.03, 9.548, 5.49], [9.42, 3.087, 6.24], [0.948, 4.583, 7.194], [9.185, 1.55, 6.8], [3.348, 5.159, 8.378], [5.851, 6.509, 10.295], [7.209, 9.273, 7.826], [2.166, 7.961, 6.086], [6.119, 5.468, 13.357], [10.26, 8.658, 9.348], [7.184, 2.207, 16.557], [1.078, 0.036, 7.562], [4.611, 9.432, 7.669], [5.838, 8.989, 8.624], [5.655, 7.423, 9.012], [7.732, 3.809, 19.193], [2.575, 1.646, 18.933], [1.663, 4.285, 24.587], [8.435, 9.171, 15.743], [3.363, 9.775, 20.217], [4.102, 0.776, 24.637], [8.693, 2.52, 17.874], [1.369, 2.635, 15.861], [1.698, 2.538, 22.631], [5.604, 0.813, 20.854], [1.662, 0.785, 24.584], [6.915, 7.779, 24.588], [0.638, 0.828, 20.944], [5.54, 4.279, 23.114], [0.291, 4.282, 23.112], [8.208, 6.028, 24.212], [9.771, 0.799, 17.188], [4.602, 3.929, 17.497], [4.138, 8.561, 15.014], [1.477, 9.54, 20.462], [1.21, 5.193, 14.764], [4.105, 4.278, 24.638], [5.539, 0.777, 23.115], [9.352, 0.781, 24.64], [4.733, 10.046, 17.616], [1.7, 9.53, 22.63], [5.157, 2.556, 18.931], [9.355, 4.28, 24.637], [0.641, 6.072, 18.638], [0.444, 7.798, 20.97], [9.671, 2.533, 22.822], [8.541, 7.798, 18.346], [9.098, 4.226, 16.881], [8.206, 9.528, 24.213], [9.676, 9.533, 22.824], [4.423, 2.528, 22.824], [4.323, 0.646, 19.242], [0.234, 4.3, 20.993], [6.95, 6.03, 22.628], [9.674, 6.03, 22.818], [3.028, 7.069, 19.966], [1.448, 5.962, 20.399], [5.744, 7.507, 20.908], [7.526, 9.601, 14.191], [8.205, 2.53, 24.215], [4.424, 9.527, 22.822], [6.951, 9.524, 22.631], [6.914, 4.282, 24.584], [1.664, 7.779, 24.581], [2.057, 3.322, 14.082], [1.7, 6.027, 22.625], [4.107, 10.375, 15.779], [5.201, 5.609, 18.486], [4.425, 6.028, 22.822], [0.288, 0.783, 23.114], [2.876, 4.621, 17.26], [2.763, 4.341, 20.306], [5.695, 4.344, 21.042], [1.442, 2.761, 20.361], [6.618, 2.603, 20.37], [9.356, 7.778, 24.634], [1.001, 9.715, 18.535], [0.291, 7.779, 23.109], [5.543, 7.777, 23.115], [2.955, 6.027, 24.21], [2.954, 2.529, 24.213], [4.104, 7.777, 24.638], [4.666, 5.988, 20.372], [2.956, 9.526, 24.212], [6.948, 2.528, 22.632], [6.911, 0.778, 24.584], [1.181, 1.22, 17.37], [6.746, 7.885, 14.021], [7.532, 6.324, 16.41], [2.712, 1.529, 13.24], [7.793, 9.5, 20.195], [3.022, 7.429, 17.275], [7.931, 1.36, 19.439], [3.795, 4.286, 13.809], [5.718, 9.816, 9.968], [4.572, 2.061, 16.105], [0.677, 4.623, 16.984], [8.0, 6.606, 12.59], [9.955, 8.878, 17.192], [5.414, 4.761, 15.813], [4.665, 7.369, 13.217], [2.222, 10.459, 16.197], [0.318, 2.844, 18.592], [8.436, 5.916, 20.257], [6.159, 2.916, 14.135]]}, "structure_after_r2SCAN": {"cell_angstrom": [10.5, 10.5, 30.0], "elements": "O O O Si O Si Si Si O O O O O O Si O Si Si O O O O O O Si O Si O O Si Si Si O Si O O O Si Si O O O O O O O O Si O O O Si O Si O O O O O O Si O Si O Si O Si O Si O Si O O O O O O O Hf O O O O O O Hf Hf Hf O Hf O Hf O O Hf O O O O O O O O O O Hf O O Hf O O O O Hf O Hf Hf O O O O Hf O Hf O O Hf O O O Hf Hf O O Hf Hf Hf Hf O Hf Hf O O Hf O Ra O Ra Ra O O O O Dy Dy Dy O Dy O O Ra O", "tags": "101000111111111001111000110001010101111100111011101011100000001001110000112112112122122211111222121211211222112211112222212112211111212222212221111111111111111111", "positions_angstrom": [[9.381, 0.772, 10.925], [4.009, 0.845, 5.957], [0.965, 3.667, 12.535], [4.506, 9.771, 6.072], [3.148, 3.468, 6.424], [2.521, 4.906, 7.02], [3.294, 4.9, 9.974], [9.341, 2.048, 9.943], [9.128, 9.111, 12.684], [0.93, 7.386, 13.03], [6.286, 7.486, 11.522], [0.716, 7.325, 15.808], [1.766, 5.165, 10.478], [9.487, 6.159, 14.148], [5.731, 0.2, 11.28], [4.399, 2.02, 8.317], [7.486, 9.611, 6.263], [4.119, 1.971, 9.927], [4.558, 10.247, 12.311], [3.084, 0.845, 10.493], [8.157, 3.061, 10.469], [7.993, 0.663, 6.122], [10.472, 0.589, 6.506], [8.596, 8.468, 5.849], [8.679, 9.895, 11.357], [7.291, 5.597, 10.112], [9.773, 7.464, 6.404], [3.448, 8.718, 5.36], [9.188, 4.302, 8.534], [3.007, 0.392, 12.086], [3.411, 1.947, 7.019], [5.676, 4.308, 14.117], [0.634, 7.739, 5.515], [8.512, 4.558, 9.98], [2.069, 1.305, 7.677], [1.868, 9.758, 12.204], [3.232, 7.559, 11.828], [0.544, 6.55, 14.388], [0.607, 4.178, 11.09], [9.678, 5.114, 11.022], [2.666, 6.396, 6.312], [0.243, 10.16, 8.902], [8.88, 8.819, 10.134], [3.491, 3.363, 10.365], [6.35, 0.403, 14.764], [9.349, 5.873, 6.332], [7.193, 10.406, 11.931], [1.761, 8.151, 11.865], [0.886, 8.05, 10.432], [8.902, 1.745, 8.4], [5.502, 1.719, 10.764], [9.834, 4.478, 7.045], [4.617, 5.614, 10.578], [6.421, 1.951, 15.347], [0.243, 2.878, 10.131], [1.863, 9.152, 7.2], [10.144, 7.732, 7.981], [6.03, 9.548, 5.49], [9.42, 3.087, 6.24], [0.948, 4.583, 7.194], [9.185, 1.55, 6.8], [3.348, 5.159, 8.378], [5.918, 6.526, 10.305], [7.209, 9.273, 7.826], [2.166, 7.961, 6.086], [6.39, 5.421, 13.192], [10.334, 8.638, 9.355], [7.578, 2.142, 16.401], [1.078, 0.036, 7.562], [4.611, 9.432, 7.669], [5.838, 8.989, 8.624], [5.655, 7.423, 9.012], [7.814, 3.963, 18.804], [2.906, 1.704, 18.86], [2.014, 4.379, 24.477], [8.718, 9.167, 15.712], [3.699, 9.906, 20.219], [4.453, 0.87, 24.527], [9.033, 2.621, 17.748], [1.678, 2.69, 15.763], [2.049, 2.632, 22.52], [5.978, 0.933, 20.716], [2.013, 0.879, 24.474], [7.266, 7.873, 24.478], [0.993, 0.919, 20.842], [5.89, 4.373, 23.004], [0.642, 4.376, 23.002], [8.559, 6.122, 24.102], [10.113, 0.837, 17.126], [5.013, 4.049, 17.418], [4.423, 8.596, 14.934], [1.82, 9.625, 20.37], [1.503, 5.238, 14.626], [4.456, 4.372, 24.528], [5.89, 0.871, 23.005], [9.703, 0.875, 24.53], [5.007, 10.057, 17.548], [2.051, 9.624, 22.52], [5.459, 2.593, 18.797], [9.706, 4.374, 24.527], [1.066, 6.182, 18.506], [0.752, 7.888, 20.864], [10.022, 2.627, 22.712], [8.951, 7.933, 18.339], [9.497, 4.251, 16.716], [8.557, 9.622, 24.103], [10.027, 9.627, 22.714], [4.774, 2.622, 22.714], [4.65, 0.699, 19.159], [0.556, 4.391, 20.872], [7.3, 6.124, 22.518], [10.025, 6.124, 22.708], [3.347, 7.194, 19.942], [1.767, 6.066, 20.306], [6.098, 7.608, 20.803], [7.773, 9.551, 14.192], [8.556, 2.624, 24.104], [4.775, 9.621, 22.712], [7.302, 9.618, 22.521], [7.265, 4.376, 24.474], [2.015, 7.873, 24.471], [2.298, 3.375, 14.017], [2.051, 6.121, 22.515], [4.415, 10.414, 15.713], [5.473, 5.786, 18.37], [4.776, 6.122, 22.711], [0.639, 0.877, 23.004], [3.267, 4.621, 17.097], [3.094, 4.437, 20.21], [6.053, 4.458, 20.926], [1.778, 2.856, 20.25], [6.946, 2.734, 20.202], [9.707, 7.872, 24.524], [1.413, 9.777, 18.418], [0.642, 7.873, 22.999], [5.894, 7.871, 23.004], [3.306, 6.121, 24.1], [3.305, 2.623, 24.103], [4.455, 7.871, 24.528], [4.998, 6.11, 20.288], [3.307, 9.62, 24.102], [7.299, 2.622, 22.521], [7.262, 0.872, 24.474], [1.512, 1.268, 17.302], [6.971, 7.838, 14.004], [7.902, 6.347, 16.439], [2.843, 1.58, 13.141], [8.199, 9.683, 20.129], [3.318, 7.503, 17.278], [8.465, 1.633, 19.504], [4.092, 4.286, 13.748], [5.754, 9.843, 9.941], [4.927, 2.077, 16.017], [1.052, 4.707, 16.889], [8.169, 6.604, 12.572], [10.313, 8.92, 17.12], [5.819, 4.763, 15.685], [4.852, 7.302, 13.241], [2.533, 10.553, 16.056], [0.671, 2.938, 18.465], [8.721, 6.006, 20.159], [6.469, 2.887, 14.01]]}, "notes_on_the_results": {"known_limit": "Where our DFT code holds a lanthanide's 4f shell in the core, it uses pslibrary's PAW files with an added f projector. That projector was set by agreement with VASP, so a repeat in VASP isn't wholly independent. "}, "run_times": ["melt and quench of 2 cells with the learned potential PET-MAD, 64 runs (162 atoms): 3,016 to 5,166 s each on 4 vCPUs (AMD EPYC, Intel Xeon).", "r²SCAN relaxation in our DFT code, 126 runs (162 atoms): 286 to 3,027 s each on 16 vCPUs (AMD EPYC, Intel Xeon).", "HSE06 single point in our DFT code, 4 runs (162 atoms): 567 to 840 s each on 16 vCPUs (AMD EPYC)."]}